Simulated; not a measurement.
{"formula": "Sc2SnP", "space_group": "R-3m", "property": "Mössbauer parameters", "of": {"nucleus": "119Sn"}, "method": {"name": "r²SCAN", "program": "dft", "known_error": "In our tests its isomer shifts missed 27 measured ones by 0.12 mm/s on average, and its splittings were typically a quarter off, and too large for tin(II)."}, "notes": ["The parameters are for atoms at rest. Velocities are for the γ ray of 23.87 keV. The splitting has the sign of eQVzz, for the excited level's tabulated quadrupole moment Q of −132 mb (Stone, IAEA, INDC(NDS)-0833, 2021).", "The isomer shift is against CaSnO₃ or SnO₂, from the density at the nucleus by a straight line that is fitted to the measured shifts of 27 sites. How well it ranks similar crystals hasn't been tested.", "Spin–orbit coupling is left out, which can move the gradients at and beside Sn. In our tests it moved some heavy elements' by next to nothing, and Bi's in Bi₂Se₃ by over half."], "values": {"sites": {"Sn": {"isomer_shift_mm_per_s": 2.16, "quadrupole_splitting_mm_per_s": 2.64, "Vzz_1e21_V_per_m2": -31.8, "asymmetry": 0, "Vzz_axis": "along c"}}}, "structure": {"cell": {"a": 3.686, "c": 22.125}, "sites": [["Sc", "6c", 0, 0, 0.2331], ["Sn", "3a", 0, 0, 0], ["P", "3b", 0, 0, 0.5]], "relaxed_in": "r²SCAN", "starting_structure": "a calculated one from the Alexandria database"}, "ground_state": {"method": "r²SCAN", "program": "dft", "energy_above_hull_meV_per_atom": 31, "magnetic_order": "none"}, "notes_on_the_results": {"notes": ["By Löwdin's projections, Sn's valence shell holds 1.55 s and 3.06 p electrons, of which the p orbital along the axis of Vzz holds 1.30 electrons, and the two across it 0.88 each on average. These counts move charge from anions to cations, so they compare only between sites with like neighbours, and to about 0.03 electron. In our tests such counts followed large changes of a gradient, but not always those of about 10%. In a few test crystals an s electron was worth about +3.6 mm/s of shift, and a p electron −0.4."]}, "run_times": {"this_property": ["r²SCAN single point with electric field gradients, 2 runs (4 atoms): 8 s (5,324 k-points) and 15 s (12,500 k-points) on 16 vCPUs (AMD EPYC).", "r²SCAN single point (4 atoms, 2,700 k-points): 23 s on 4 vCPUs (AMD EPYC).", "Together these used 7.7 vCPU-minutes."]}}